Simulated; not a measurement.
{"formula": "(O2)Sb(Cl2)F6", "space_group": "P-1", "property": "relaxed structure and formation energy", "method": {"name": "r²SCAN+rVV10", "program": "dft", "known_error": "On crystals of molecules or chains in our tests, it missed measured formation enthalpies by 0.07 eV per atom and volumes by 3% on average; but in 131 F-rich crystals, r²SCAN+rVV10, mostly without a U, made every volume smaller than the measured one, by 6% on average. Its competing phases and elements may have used any of our builds. Put on one zero, their energies agreed within 0.13 meV per atom in nine of ten, but about one magnetic run in fifty ended in another state."}, "notes": ["The values with spin–orbit coupling rest on a further run, with no atom moved and the spins started along c. All the others leave it out.", "The hull is built from a list of measured and predicted phases of these elements, in the same method. Most of those were relaxed by a learned potential and then loosely by DFT, which in a few left the potential's cell as it was.", "The cohesive energy is relative to free atoms, and not to free molecules.", "A label such as Sb1 counts that element's sites, in the structure's order.", "Our list of phases has no other structure of this formula, so none was compared.", "Where the moments lie on non-metals, the gap in r²SCAN+rVV10 can be far narrower than a hybrid functional's.", "r²SCAN+rVV10 can choose the wrong magnetic order, or give one to a crystal that really has none."], "caution": "Some of these results are doubtful; see the notes after them.", "values": {"formation_energy_eV_per_atom": -1.537, "energy_above_hull_meV_per_atom": 0, "cohesive_energy_eV_per_atom": 3.03, "band_gap_eV": 1.08, "gap_is_direct": false, "least_direct_gap_eV": 1.09, "density_g_per_cm3": 3.17, "volume_Å3_per_atom": 16.12, "magnetic_order": "antiferromagnetic", "kind_of_order_is_decided_in_this_method": false, "net_moment_μB_per_formula_unit": 0.0, "formation_energy_with_spin_orbit_eV_per_atom": -1.533, "band_gap_with_spin_orbit_eV": 1.08, "dimensions_of_bonding": 0, "is_polar": false, "nearest_neighbours_Å": {"O–O": 1.17, "Sb–F": 1.89, "Cl–Cl": 1.94}, "neighbours": {"Sb1 and Sb2": "6 F at 1.89 to 1.91 Å [SbF₆ octahedron]", "Cl1 and Cl2": "1 Cl at 1.94 Å", "O1 and O2": "1 O at 1.17 Å", "F1, F2, F3, F4, F5 and F6": "1 Sb at 1.89 to 1.91 Å"}, "lowest_mixture_of_other_formulas": [{"formula": "(ClO2)SbF6", "space_group": "P2/c", "share_of_atoms": 0.909, "formation_energy_eV_per_atom": -1.658, "structure_is_from": "Alexandria"}, {"formula": "Cl2", "space_group": "Cmce", "share_of_atoms": 0.091, "formation_energy_eV_per_atom": -0.207, "structure_is_from": "the Materials Project"}], "energy_above_that_mixture_meV_per_atom": -11}, "measured": ["Measured: volume 17.05 Å³/atom (120 K, diffraction)."], "structure": {"cell": {"a": 5.139, "b": 6.471, "c": 11.25, "alpha": 74.79, "beta": 80.46, "gamma": 82.63}, "sites": [["Sb", "1a", 0, 0, 0], ["Sb", "1g", 0, 0.5, 0.5], ["Cl", "2i", 0.3725, 0.2993, 0.175], ["Cl", "2i", 0.3888, 0.5403, 0.775], ["O", "2i", 0.2873, 0.9063, 0.6403], ["O", "2i", 0.4313, -0.002, 0.6739], ["F", "2i", 0.0749, 0.0459, 0.1513], ["F", "2i", 0.0754, 0.3951, 0.6668], ["F", "2i", 0.1616, 0.7161, 0.0389], ["F", "2i", 0.2079, 0.2606, 0.4558], ["F", "2i", 0.296, 0.6624, 0.4584], ["F", "2i", 0.3244, 0.1026, 0.9145]], "relaxed_in": "r²SCAN+rVV10", "before_relaxation": {"source": "a calculated one from the Materials Cloud three-dimensional crystals database, as copied in the data set Massive Atomic Diversity", "space_group": "P-1", "cell": {"a": 5.691, "b": 6.29, "c": 11.625, "alpha": 78.86, "beta": 83.33, "gamma": 84.05}, "sites": [["Sb", "1a", 0, 0, 0], ["Sb", "1g", 0, 0.5, 0.5], ["Cl", "2i", 0.3773, 0.3084, 0.1783], ["Cl", "2i", 0.3822, 0.5611, 0.7582], ["O", "2i", 0.3419, 0.9285, 0.6468], ["O", "2i", 0.4897, 0.0019, 0.6875], ["F", "2i", 0.0796, 0.0897, 0.1399], ["F", "2i", 0.0809, 0.4264, 0.6607], ["F", "2i", 0.182, 0.729, 0.0388], ["F", "2i", 0.2055, 0.2588, 0.4613], ["F", "2i", 0.2563, 0.6811, 0.4598], ["F", "2i", 0.2732, 0.1218, 0.9114]]}}, "notes_on_the_results": {"notes": ["DFT reaches this structure both by itself and after a learned potential has taken the relaxation's first steps. No distortion of lower symmetry was looked for, except any that an order of spins or orbitals brings, so the crystal may be unstable against one.", "The lowest orders that were compared lie within 1 meV per magnetic atom of each other, so in this method the crystal would order only below about 10 K, if at all, unless other pairs of spins couple more strongly.", "The strongest bonds, judged by their lengths, form separate SbF₆, Cl₂ and O₂ groups, and the shortest contact between those is Cl–O at 2.44 Å.", "The formation energy is relative to rhombohedral Sb, Cl₂ molecules, O₂ molecules and F₂ molecules.", "The magnetic order is undecided, since the lowest states are too close to rank with confidence.", "The band gap is indirect, from the zone-boundary point k = (0.5, 0, 0) to Γ. The least direct gap lies at the zone-boundary point k = (0.5, 0, 0). Here k is in the reciprocal axes of the conventional cell."]}, "run_times": {"relaxation_and_ground_state": ["The learned potential PET-MAD, first guess at the structure, which DFT may not use (22 atoms): 23 s on 4 vCPUs (AMD EPYC).", "r²SCAN+rVV10 single point, 31 runs (spin-polarised): from 7 s (22 atoms, 24 k-points, light settings) to 22 s (44 atoms, 30 k-points, light settings) on 16 vCPUs (AMD EPYC), summing to 5.9 min.", "r²SCAN+rVV10 single point (22 atoms, 24 k-points, light settings): 11 s on 4 vCPUs (AMD EPYC).", "r²SCAN+rVV10 relaxation, 8 runs (spin-polarised): from 10 s (22 atoms, 24 k-points, 2 steps) to 1.7 min (44 atoms, 16 k-points, 17 steps) on 16 vCPUs (AMD EPYC), summing to 4.7 min.", "r²SCAN+rVV10 single point, 2 runs (22 atoms, spin-polarised, light settings): 16 s (24 k-points) and 22 s (50 k-points) on 16 vCPUs (AMD EPYC).", "r²SCAN+rVV10 single point with band energies, 3 runs (22 atoms, spin-polarised): from 14 s (24 k-points, bands at 12 k-points) to 71 s (120 k-points, bands at 139 k-points) on 16 vCPUs (AMD EPYC), summing to 2.1 min.", "r²SCAN+rVV10+SOC single point with band energies (22 atoms, 24 k-points, bands at 12 k-points): 43 s on 16 vCPUs (AMD EPYC).", "Together these used 3.8 vCPU-hours."]}}